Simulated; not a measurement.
{"formula": "TlAgMoO5", "space_group": "C2/c", "property": "band gap", "method": {"name": "HSE06, without phonons or spin–orbit coupling, but for the values that name the coupling", "program": "dft", "known_error": "In our tests on 25 oxides of early transition metals to which it gave 2 to 4 eV, HSE06 missed the measured gap, mostly an edge of absorption, by 0.4 eV on average, and was usually too wide."}, "notes": ["HSE06's band edges were sought on its k-mesh, at points where the ground state's bands lie at or near their edges, and where its own levels pointed to a narrower gap. So a place that symmetry doesn't fix is usually taken from those bands, and is only rough.", "The change that spin–orbit coupling makes to the gap is from HSE06 made self-consistent with it.", "Coordinates of k are in the reciprocal axes of the conventional cell."], "values": {"band_gap_eV": 2.36, "gap_type": "indirect", "valence_top_at": "near k = (0.57, 0.32, −0.26)", "conduction_bottom_at": "zone-boundary point k = (0, 1, 0)", "least_direct_gap_eV": 2.49, "least_direct_gap_at": "zone-boundary point k = (0, 1, 0)", "band_gap_with_spin_orbit_eV": 2.35, "least_direct_gap_with_spin_orbit_eV": 2.47}, "structure": {"cell": {"a": 6.756, "b": 10.998, "c": 7.38, "beta": 112.06}, "sites": [["Tl", "4a", 0, 0, 0], ["Ag", "4e", 0, 0.2978, 0.25], ["Mo", "4e", 0, 0.708, 0.25], ["O", "4e", 0, 0.08, 0.25], ["O", "8f", 0.1475, 0.1968, 0.6477], ["O", "8f", 0.1717, 0.3845, 0.9368]], "relaxed_in": "r²SCAN", "starting_structure": "a calculated one from the Alexandria database"}, "ground_state": {"method": "r²SCAN", "program": "dft", "energy_above_hull_meV_per_atom": 43, "band_gap_eV": 1.37, "band_gap_with_spin_orbit_eV": 1.35, "magnetic_order": "none"}, "run_times": {"this_property": ["HSE06 single point with band energies, 2 runs (16 atoms): 8 s (20 k-points, bands at 1 k-point) and 30 s (63 k-points, bands at 7 k-points) on 16 vCPUs (AMD EPYC).", "HSE06+SOC single point with band energies (16 atoms, 20 k-points, bands at 1 k-point): 72 s on 16 vCPUs (AMD EPYC).", "Together these used 29 vCPU-minutes."]}}